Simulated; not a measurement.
{"formula": "MgZnSe2", "space_group": "P3m1", "property": "spontaneous polarisation and its reversal", "method": {"name": "r²SCAN, by the Berry phase along a path from a relaxed non-polar structure, at 0 K", "program": "The DFT code, with our own scripts for that structure, the path, the branch and the barrier", "known_error": "In our tests on 22 ferroelectric phases, the polarisation at 0 K was typically 28% from the one measured at finite temperature and usually too high, by half or more in all five with barriers under 5 meV per atom. At worst it was 6.6 times the measured one in SrBi₂Ta₂O₉ and 3.5 times in Sn₂P₂S₆, or 1.9 and 2.3 times other published values, which we took up only after seeing those misses. No measurement tests the barrier or the field."}, "notes": ["The polarisation by this route is the change from the reference, a non-polar structure halfway to the reversed crystal, on the one branch that the Berry phase follows over 6 points of a path from there to the crystal, which are interpolated and not relaxed. It is the charge that this route carries, and one that moves other atoms, or turns whole molecules, can give another size or the opposite sign.", "The reference was relaxed with its symmetry held, and is given with its own axes, origin and order of sites.", "The shifts of the crystal's sites run from the reference to the crystal, and are measured from the mean of the Se atoms.", "The reference is the top of the path. Another route could be easier.", "The ideal field comes from the path's steepest slope of the energy against the polarisation, with the whole crystal turning over at once. Real crystals switch at far lower fields, by moving the walls between domains, if they don't break down first.", "Of two far references that were found, DFT was given only the one that a learned potential, PET-OMat, chose after relaxing each itself. No value here is the potential's.", "References were sought only in the crystal's primitive cell. An antipolar order that needs a larger cell wasn't tried, and could lie far lower, even below the crystal.", "The remaining notes are on the crystal's structure and ground state.", "The gap in r²SCAN is typically 20 to 30% too narrow, by our tests."], "caution": "Some of these results are doubtful; see the notes after them.", "values": {"spontaneous_polarisation_μC_per_cm2": null, "switching_barrier_upper_bound_meV_per_atom": 189, "polar_well_depth_upper_bound_meV_per_atom": 89.5, "ideal_switching_field_upper_bound_MV_per_cm": 27.7, "polarisation_by_this_route_μC_per_cm2": 72.3, "its_components_along_the_axes_μC_per_cm2": {"c": 72.3}, "quanta_between_branches_μC_per_cm2": {"c": 117}, "shifts_along_the_polarisation_Å": {"Mg": 1.17, "Zn": 0.96, "Se1": 0.07, "Se2": -0.07}, "reference_band_gap_eV": 0.83, "reference_energy_above_the_crystal_meV_per_atom": 189, "reference_structure": {"space_group": "P-6m2", "cell": {"a": 4.221, "c": 6.57}, "sites": [["Mg", "1a", 0, 0, 0], ["Zn", "1d", "1/3", "2/3", 0.5], ["Se", "1c", "1/3", "2/3", 0], ["Se", "1f", "2/3", "1/3", 0.5]]}}, "structure": {"cell": {"a": 3.982, "c": 6.545}, "sites": [["Mg", "1a", 0, 0, 0], ["Zn", "1b", "1/3", "2/3", 0.4677], ["Se", "1b", "1/3", "2/3", 0.8312], ["Se", "1c", "2/3", "1/3", 0.311]], "relaxed_in": "r²SCAN", "starting_structure": "a calculated one from the Alexandria database"}, "ground_state": {"method": "r²SCAN", "program": "dft", "energy_above_hull_meV_per_atom": 95, "magnetic_order": "none"}, "notes_on_the_results": {"notes": ["The polarisation is given as this route's and not as the crystal's, since another route gives a different one, and might be the easier if the paths were relaxed.", "The path has a gap at every point that was calculated.", "The search went on to far references, which take a large shear, or a shift of over 1.2 Å for some atom or 0.56 Å as a root mean square. Their paths' values are printed only for comparison, since a real crystal may well not switch by so long a route.", "A far one, in space group R-3m, lies 89.5 meV per atom above the crystal, which is lower than any near one, and so sets the depth of the polar well. Its unrelaxed path's barrier is 114 meV per atom, and it carries 44.3 μC/cm².", "The remaining notes are on the crystal's structure and ground state.", "Another structure of this formula, one from Alexandria in space group Pna2_1, lies 82 meV per atom below the crystal."]}, "run_times": {"this_property": ["r²SCAN relaxation, 5 runs (4 atoms): from 11 s (245 k-points, 5 steps) to 24 s (256 k-points, 6 steps) on 4 vCPUs (Intel Xeon), summing to 74 s.", "r²SCAN relaxation (4 atoms, 500 k-points, 4 steps): 11 s on 16 vCPUs (Intel Xeon).", "r²SCAN single point with band energies, 4 runs (4 atoms): from 8 s (320 k-points, bands at 4 k-points) to 18 s (256 k-points, bands at 393 k-points) on 4 vCPUs (Intel Xeon), summing to 44 s.", "r²SCAN single point with Berry-phase polarisation, 15 runs (4 atoms, 1,008 k-points): 11 to 41 s each on 4 vCPUs (Intel Xeon), summing to 6.1 min.", "The learned potential PET-OMat, screening of polarisation-switching paths (4 atoms, 2 paths): 13 s on 4 vCPUs (AMD EPYC).", "Together these used 36 vCPU-minutes."]}}